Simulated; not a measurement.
{"formula": "InAlVF6", "space_group": "P312", "property": "Bader charges", "method": {"name": "r²SCAN+U (U = 1 eV on V), with Bader's analysis of the density", "program": "our DFT code", "known_error": "In our tests on over 100 crystals, our DFT code's and VASP's mean charges of an element differed by 0.01 e in the median, and by about 0.3 e at most, in perchlorates, where our DFT code's match a calculation with all the electrons."}, "notes": ["A Bader charge is not an oxidation state: in a salt it's usually smaller, and in an alloy it also counts how the atoms share the space.", "Our own script averages the atoms' charges, and gives any maximum of the density on a bond between two like atoms of a non-metal or metalloid to those atoms.", "The remaining notes are on the crystal's structure and ground state.", "In our tests on five chlorides and bromides, the gap in r²SCAN with a U was up to 1.5 eV too narrow. We have tested no fluoride, whose gap may be several eV too narrow.", "r²SCAN+U can choose the wrong magnetic order, or give one to a crystal that really has none."], "caution": "The crystal's structure or ground state is in some doubt; see the notes after the results.", "structure": {"cell": {"a": 5.258, "c": 5.931}, "sites": [["In", "1a", 0, 0, 0], ["Al", "1d", "1/3", "2/3", 0.5], ["V", "1f", "2/3", "1/3", 0.5], ["F", "6l", 0.0386, 0.3905, 0.3278]], "relaxed_in": "r²SCAN+U (U = 1 eV on V)", "starting_structure": "a calculated one from the Alexandria database"}, "values": {"mean_charges_e": {"In": 0.98, "Al": 2.63, "V": 1.62, "F": -0.87}, "mean_basin_volumes_Å3": {"In": 31.4, "Al": 3.0, "V": 11.1, "F": 15.4}}, "ground_state": {"method": "r²SCAN+U", "program": "our DFT code", "energy_above_hull_meV_per_atom": 60, "magnetic_order": "ferromagnetic", "kind_of_order_is_decided_in_this_method": false}, "notes_on_the_results": {"notes": ["The basins leave out 3% of the cell, where the density is under 0.001 electrons per bohr³.", "The remaining notes are on the crystal's structure and ground state.", "The magnetic order is undecided, since the lowest states are too close to rank with confidence.", "The gap depends on the order: in r²SCAN+U and on the same k-points, another state, with opposed spins and no net moment, has a gap that is 0.06 eV wider."]}, "run_times": {"this_property": ["Our DFT code, r²SCAN+U single point with Bader charges (9 atoms, 384 k-points, spin-polarised): 37 s on 4 vCPUs (AMD EPYC)."]}}